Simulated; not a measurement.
{"material": "CuS₂ on 4H-SiC(000-1)", "family": "contacts to silicon carbide", "design": {"semiconductor": "4H-SiC", "face": "(000-1)", "contact": "CuS2"}, "name": "CuS₂ on 4H-SiC(000-1)", "semiconductor": "4H-SiC", "semiconductor_face": "(000-1)", "contact": "CuS2", "contact_structure": "relaxed from COD 9000742", "contact_space_group": "Pa-3", "spin": "none, so any magnetic order is left out", "terminating_element": null, "segregated_element": null, "method": "Periodic cells of alternating semiconductor and contact, each with two interfaces and its own orientation of the contact, which takes the strain. The learned potential PET-MAD chose each cell's endings and arrangement. Our DFT code then relaxed all but the semiconductor's middle in r²SCAN (PAW, 480 eV). A barrier joins r²SCAN's Fermi level to the bulk's HSE06 band edges through the electrostatic potential in that middle, with spin–orbit coupling in the valence edge. It is the named face's, and the interface energy is the mean of that face's and the opposite one's. The interface energy is against the bulk semiconductor and the strained contact, whose strain energy is the learned potential's, at the chemical potentials given, which are in the middle of any range that is left free, and against the pure element for any added atoms. That with no reservoir has each cell at the potentials that favour it least, of those that the two crystals allow. A relaxation has settled once its forces are under 0.12 eV/Å and the next step promises under 0.03 eV, or once they are under 0.35 eV/Å and two steps have gained under 0.03 eV.", "check_against_measurements": {"summary": "This method failed its comparison with measurements on such contacts. Against 8 published barriers of cleanly laid or reacted contacts on bare 6H-SiC, it was 0.39 eV off (root mean square), and 0.18 eV too high on average. Seven more, on oxygen-covered 3C-SiC, were 0.71 eV too low. Over all 15, the difference between two contacts was 0.51 eV off, which is worse than the 0.41 eV of predicting none, and had the right sign in only 12 of 23 pairs that differ by 0.2 eV or more. Most compounds, and interface energies, are unchecked. The calculated gaps are 0.11 to 0.14 eV under the measured ones in Hara's thesis (Kyoto University). So these values are this method's, and aren't known to be a real contact's.", "properties": {}}, "notes": ["on this polar face the barrier is rough, as the potential's slope in the semiconductor's middle is followed in a straight line to the face", "every interface is clean and at 0 K; the search lets the outer 3 to 4 Å of each crystal mix, which for a reactive metal can take up most or all of the contact, as that may be only 11 Å thick", "the search is short and can miss the lowest arrangement, and the barriers have no image lowering or band bending", "the k-mesh is shifted to leave out the zone's centre, so states at a band's very edge aren't sampled; a negative barrier means that the Fermi level lies in the band, and its size is rough", "VASP supplied the band edges' small steps from the k-mesh to the true extrema, and the spin–orbit shift", "the search could add or remove outer atoms, so the element that meets the contact needn't be the one that usually ends this face"], "electron_barrier_eV": 1.35, "hole_barrier_eV": 1.79, "hse06_band_gap_eV": 3.14, "interface_energy_J_per_m2": 0.86, "interface_energy_with_no_reservoir_J_per_m2": 1.16, "values_are": "means over the cells", "cells_without_a_result": 0, "barrier_standard_error_eV": 0.74, "barrier_standard_error_is": "from these cells' scatter", "chemical_potentials_against_the_elements_eV": {"Si": -0.36, "C": -0.36, "Cu": -0.28, "S": -0.14}, "cells": [{"contact_face": "(111)", "contact_strains_percent": [-0.5, -0.5], "area_angstrom2": 57.4, "formula": "C63Cu16S36Si68", "electron_barrier_eV": 0.6, "hole_barrier_eV": 2.53, "interface_energy_J_per_m2": 0.79, "rough_electron_barrier_at_the_opposite_face_eV": 0.61, "k_mesh": [4, 4, 1], "largest_force_eV_per_angstrom": 0.067, "relaxation_settled": true, "thickest_mixed_layer_angstrom": 0.3, "contact_atoms": 52, "contact_atoms_over_3.6_angstrom_from_the_semiconductors": 38, "structure_from_the_learned_potential": {"lattice_angstrom": [[6.152, 5.327, 0.0], [-7.689, 2.664, 0.0], [0.498, 0.696, 39.515]], "species": ["S", "Cu", "Cu", "Cu", "Cu", "S", "S", "S", "S", "S", "S", "S", "Si", "Si", "Si", "Si", "Si", "Si", "Si", "C", "C", "C", "C", "C", "C", "C", "Si", "Si", "Si", "Si", "Si", "Si", "Si", "C", "C", "C", "C", "C", "C", "C", "Si", "Si", "Si", "Si", "Si", "Si", "Si", "C", "C", "C", "C", "C", "C", "C", "Si", "Si", "Si", "Si", "Si", "Si", "Si", "C", "C", "C", "C", "C", "C", "C", "Si", "Si", "Si", "Si", "Si", "Si", "Si", "C", "C", "C", "C", "C", "C", "C", "Si", "Si", "Si", "Si", "Si", "Si", "Si", "C", "C", "C", "C", "C", "C", "C", "Si", "Si", "Si", "Si", "Si", "Si", "Si", "C", "C", "C", "C", "C", "C", "C", "Si", "Si", "Si", "Si", "Si", "Si", "Si", "C", "C", "C", "C", "C", "C", "C", "Si", "Si", "Si", "Si", "Si", "Si", "Si", "C", "C", "C", "C", "C", "C", "C", "Si", "S", "Si", "Si", "Si", "Si", "S", "S", "S", "S", "Cu", "Cu", "Cu", "Cu", "S", "S", "S", "S", "S", "S", "S", "S", "Cu", "Cu", "Cu", "Cu", "S", "S", "S", "S", "S", "S", "S", "S", "Cu", "Cu", "Cu", "Cu", "S", "S", "S", "S", "S", "S", "S"], "cartesian_positions_angstrom": [[-0.47, 7.011, -14.983], [-1.952, 2.534, -14.555], [-2.688, 6.594, -14.503], [-5.838, 3.783, -14.488], [0.836, 5.192, -14.319], [2.101, 2.593, -12.604], [-3.417, 5.35, -12.576], [2.662, 5.671, -12.496], [-0.837, 2.313, -12.492], [-4.303, 2.28, -12.464], [-0.254, 0.246, -12.456], [-0.577, 5.195, -12.428], [1.59, 2.649, -10.412], [-3.077, 5.353, -10.404], [-0.037, 5.314, -10.396], [-1.482, 2.643, -10.379], [3.025, 5.356, -10.354], [-4.591, 2.618, -10.358], [-0.024, 0.013, -10.346], [-3.041, 3.556, -9.826], [-6.133, 3.542, -9.803], [3.083, 3.567, -9.787], [0.046, 3.535, -9.781], [-1.558, 6.229, -9.766], [-1.565, 0.892, -9.745], [1.496, 6.201, -9.728], [-3.059, 3.555, -7.888], [-6.145, 3.552, -7.876], [0.02, 3.546, -7.871], [3.077, 3.56, -7.867], [-1.549, 6.223, -7.86], [-1.549, 0.893, -7.849], [1.521, 6.214, -7.844], [-4.604, 4.442, -7.28], [-1.527, 4.44, -7.271], [0.004, 1.773, -7.262], [-3.086, 1.785, -7.256], [-0.011, 7.11, -7.252], [4.607, 4.443, -7.248], [1.542, 4.438, -7.245], [0.002, 1.777, -5.351], [1.538, 4.439, -5.344], [-4.61, 4.441, -5.357], [4.611, 4.441, -5.344], [-3.078, 1.782, -5.348], [-1.536, 4.44, -5.355], [-0.004, 7.108, -5.346], [-6.149, 3.555, -4.728], [3.075, 3.55, -4.726], [-3.075, 3.556, -4.728], [-1.54, 6.215, -4.727], [-1.539, 0.891, -4.728], [-0.001, 3.552, -4.727], [1.536, 6.218, -4.727], [-6.152, 3.552, -2.832], [3.076, 3.552, -2.832], [-3.076, 3.552, -2.832], [-1.538, 6.215, -2.832], [-1.538, 0.888, -2.832], [0.0, 3.552, -2.832], [1.538, 6.215, -2.832], [-4.614, 2.664, -2.209], [-3.076, 5.327, -2.209], [-1.538, 2.664, -2.209], [0.0, 5.327, -2.209], [0.0, 0.0, -2.209], [1.538, 2.664, -2.209], [3.076, 5.327, -2.209], [-4.614, 2.664, -0.315], [-3.076, 5.327, -0.315], [-1.538, 2.664, -0.315], [0.0, 5.327, -0.315], [0.0, 0.0, -0.315], [1.538, 2.664, -0.315], [3.076, 5.327, -0.315], [-6.152, 3.552, 0.315], [3.076, 3.552, 0.315], [-3.076, 3.552, 0.315], [-1.538, 6.215, 0.315], [-1.538, 0.888, 0.315], [0.0, 3.552, 0.315], [1.538, 6.215, 0.315], [-6.152, 3.552, 2.203], [3.076, 3.552, 2.203], [-3.076, 3.552, 2.203], [-1.538, 6.215, 2.203], [-1.538, 0.888, 2.203], [0.0, 3.552, 2.203], [1.538, 6.215, 2.203], [0.0, 1.776, 2.826], [1.538, 4.44, 2.826], [-4.614, 4.44, 2.826], [4.614, 4.44, 2.826], [-3.076, 1.776, 2.826], [-1.538, 4.44, 2.826], [0.0, 7.103, 2.826], [0.006, 1.782, 4.719], [1.534, 4.438, 4.721], [-4.608, 4.432, 4.716], [4.615, 4.437, 4.718], [-3.077, 1.774, 4.717], [-1.536, 4.436, 4.729], [-0.009, 7.109, 4.715], [-6.148, 3.558, 5.359], [3.075, 3.54, 5.34], [-3.073, 3.542, 5.367], [-1.538, 6.213, 5.362], [-1.529, 0.893, 5.339], [0.002, 3.551, 5.38], [1.522, 6.222, 5.339], [1.507, 6.226, 7.21], [-1.52, 0.895, 7.213], [3.076, 3.532, 7.214], [-6.146, 3.563, 7.244], [-1.538, 6.21, 7.248], [-3.07, 3.535, 7.255], [0.001, 3.545, 7.277], [3.063, 5.335, 7.723], [-7.672, 2.67, 7.863], [-3.076, 5.307, 7.867], [-4.626, 2.666, 7.894], [-0.007, 5.322, 7.907], [-1.533, 2.647, 7.92], [1.551, 2.668, 7.922], [3.044, 5.345, 9.534], [0.009, 0.026, 9.751], [-3.085, 5.306, 9.755], [-4.639, 2.654, 9.793], [0.003, 5.311, 9.813], [1.594, 2.704, 9.839], [-1.542, 2.593, 9.838], [-1.588, 0.775, 10.337], [3.152, 3.662, 10.339], [-1.556, 6.226, 10.35], [1.559, 6.185, 10.352], [-3.077, 3.516, 10.446], [-0.004, 3.545, 10.47], [-6.152, 3.568, 10.52], [3.973, 4.815, 11.712], [-1.866, 6.425, 12.154], [2.101, 6.177, 12.175], [-3.275, 3.107, 12.281], [0.21, 3.325, 12.321], [1.402, 1.318, 12.434], [-4.372, 4.667, 13.217], [-1.518, 2.752, 13.451], [0.739, 5.143, 13.464], [-6.734, 2.903, 14.236], [-2.266, 7.286, 15.506], [-5.515, 4.486, 15.46], [1.656, 5.639, 15.584], [-1.546, 3.224, 15.661], [3.194, 4.014, 15.848], [-3.267, 2.02, 16.48], [-1.699, 5.29, 16.514], [0.305, 2.434, 16.673], [-0.317, 0.602, 17.349], [0.172, 5.652, 17.271], [-4.5, 3.471, 17.244], [3.147, 4.078, 17.921], [-3.078, 4.98, 18.55], [0.784, 3.702, 18.603], [-6.143, 2.349, 18.577], [-2.323, 0.997, 18.567], [-1.565, 3.23, 19.246], [1.881, 6.779, 19.907], [1.384, 1.727, 19.931], [-1.679, 6.498, 19.929], [1.249, 4.976, 20.584], [-4.432, 4.738, 20.602], [4.76, 5.271, 20.619], [-1.556, 3.22, 21.28], [-0.006, 1.45, 21.935], [-3.827, 2.766, 21.961], [3.092, 4.112, 21.971], [-0.75, 5.46, 21.923], [-6.114, 2.363, 22.494], [-2.745, 5.923, 23.267], [2.863, 6.114, 23.364], [1.42, 2.952, 23.258], [-3.324, 4.103, 23.988], [-1.378, 1.183, 23.974], [0.157, 4.418, 23.899]]}, "structure_relaxed_in_r2scan": {"lattice_angstrom": [[6.152, 5.327, 0.0], [-7.689, 2.664, 0.0], [0.519, 0.715, 39.567]], "species": ["S", "Cu", "Cu", "Cu", "Cu", "S", "S", "S", "S", "S", "S", "S", "Si", "Si", "Si", "Si", "Si", "Si", "Si", "C", "C", "C", "C", "C", "C", "C", "Si", "Si", "Si", "Si", "Si", "Si", "Si", "C", "C", "C", "C", "C", "C", "C", "Si", "Si", "Si", "Si", "Si", "Si", "Si", "C", "C", "C", "C", "C", "C", "C", "Si", "Si", "Si", "Si", "Si", "Si", "Si", "C", "C", "C", "C", "C", "C", "C", "Si", "Si", "Si", "Si", "Si", "Si", "Si", "C", "C", "C", "C", "C", "C", "C", "Si", "Si", "Si", "Si", "Si", "Si", "Si", "C", "C", "C", "C", "C", "C", "C", "Si", "Si", "Si", "Si", "Si", "Si", "Si", "C", "C", "C", "C", "C", "C", "C", "Si", "Si", "Si", "Si", "Si", "Si", "Si", "C", "C", "C", "C", "C", "C", "C", "Si", "Si", "Si", "Si", "Si", "Si", "Si", "C", "C", "C", "C", "C", "C", "C", "Si", "S", "Si", "Si", "Si", "Si", "S", "S", "S", "S", "Cu", "Cu", "Cu", "Cu", "S", "S", "S", "S", "S", "S", "S", "S", "Cu", "Cu", "Cu", "Cu", "S", "S", "S", "S", "S", "S", "S", "S", "Cu", "Cu", "Cu", "Cu", "S", "S", "S", "S", "S", "S", "S"], "cartesian_positions_angstrom": [[-0.418, 7.036, -15.012], [-1.928, 2.502, -14.574], [-2.634, 6.6, -14.516], [-5.814, 3.839, -14.54], [0.841, 5.192, -14.408], [2.099, 2.565, -12.604], [-3.409, 5.349, -12.591], [2.678, 5.716, -12.492], [-0.833, 2.291, -12.503], [-4.44, 2.254, -12.464], [-0.3, 0.206, -12.461], [-0.55, 5.126, -12.436], [1.586, 2.65, -10.418], [-3.078, 5.345, -10.423], [-0.037, 5.307, -10.41], [-1.48, 2.642, -10.391], [3.034, 5.366, -10.359], [-4.601, 2.614, -10.36], [-0.024, 0.01, -10.353], [-3.049, 3.551, -9.821], [-6.14, 3.543, -9.788], [3.084, 3.569, -9.784], [0.044, 3.536, -9.765], [-1.557, 6.224, -9.766], [-1.556, 0.894, -9.726], [1.5, 6.199, -9.712], [-3.06, 3.553, -7.895], [-6.148, 3.55, -7.878], [0.021, 3.545, -7.874], [3.077, 3.562, -7.876], [-1.549, 6.222, -7.87], [-1.548, 0.893, -7.85], [1.521, 6.21, -7.846], [-4.605, 4.442, -7.27], [-1.527, 4.438, -7.262], [0.004, 1.773, -7.246], [-3.085, 1.784, -7.245], [-0.011, 7.107, -7.241], [4.608, 4.442, -7.238], [1.543, 4.436, -7.234], [0.003, 1.775, -5.35], [1.54, 4.437, -5.345], [-4.61, 4.44, -5.36], [4.611, 4.44, -5.347], [-3.079, 1.78, -5.35], [-1.535, 4.438, -5.357], [-0.005, 7.105, -5.348], [-6.148, 3.553, -4.723], [3.076, 3.549, -4.72], [-3.074, 3.554, -4.724], [-1.54, 6.214, -4.721], [-1.539, 0.89, -4.722], [0.0, 3.551, -4.721], [1.536, 6.216, -4.721], [-6.152, 3.552, -2.832], [3.076, 3.552, -2.832], [-3.076, 3.552, -2.832], [-1.538, 6.215, -2.832], [-1.538, 0.888, -2.832], [0.0, 3.552, -2.832], [1.538, 6.215, -2.832], [-4.614, 2.664, -2.209], [-3.076, 5.327, -2.209], [-1.538, 2.664, -2.209], [0.0, 5.327, -2.209], [0.0, 0.0, -2.209], [1.538, 2.664, -2.209], [3.076, 5.327, -2.209], [-4.614, 2.664, -0.315], [-3.076, 5.327, -0.315], [-1.538, 2.664, -0.315], [0.0, 5.327, -0.315], [0.0, 0.0, -0.315], [1.538, 2.664, -0.315], [3.076, 5.327, -0.315], [-6.152, 3.552, 0.315], [3.076, 3.552, 0.315], [-3.076, 3.552, 0.315], [-1.538, 6.215, 0.315], [-1.538, 0.888, 0.315], [0.0, 3.552, 0.315], [1.538, 6.215, 0.315], [-6.152, 3.552, 2.203], [3.076, 3.552, 2.203], [-3.076, 3.552, 2.203], [-1.538, 6.215, 2.203], [-1.538, 0.888, 2.203], [0.0, 3.552, 2.203], [1.538, 6.215, 2.203], [0.0, 1.776, 2.826], [1.538, 4.44, 2.826], [-4.614, 4.44, 2.826], [4.614, 4.44, 2.826], [-3.076, 1.776, 2.826], [-1.538, 4.44, 2.826], [0.0, 7.103, 2.826], [0.005, 1.781, 4.719], [1.533, 4.438, 4.722], [-4.61, 4.432, 4.716], [4.614, 4.437, 4.721], [-3.077, 1.774, 4.718], [-1.537, 4.436, 4.729], [-0.009, 7.109, 4.716], [-6.148, 3.558, 5.355], [3.073, 3.539, 5.339], [-3.073, 3.541, 5.363], [-1.539, 6.213, 5.36], [-1.529, 0.893, 5.338], [0.001, 3.55, 5.376], [1.52, 6.222, 5.337], [1.507, 6.226, 7.214], [-1.52, 0.897, 7.218], [3.073, 3.529, 7.218], [-6.147, 3.561, 7.246], [-1.537, 6.208, 7.253], [-3.071, 3.537, 7.257], [0.001, 3.545, 7.28], [3.062, 5.334, 7.718], [-7.673, 2.668, 7.857], [-3.078, 5.308, 7.862], [-4.625, 2.666, 7.888], [-0.007, 5.322, 7.903], [-1.534, 2.649, 7.915], [1.548, 2.664, 7.916], [3.047, 5.339, 9.529], [0.013, 0.02, 9.752], [-3.083, 5.307, 9.759], [-4.641, 2.654, 9.795], [0.002, 5.312, 9.82], [1.589, 2.698, 9.845], [-1.544, 2.594, 9.843], [-1.588, 0.773, 10.325], [3.145, 3.66, 10.336], [-1.554, 6.223, 10.341], [1.566, 6.185, 10.343], [-3.079, 3.514, 10.445], [-0.003, 3.544, 10.467], [-6.154, 3.566, 10.521], [3.971, 4.822, 11.708], [-1.881, 6.432, 12.144], [2.101, 6.185, 12.169], [-3.261, 3.134, 12.288], [0.223, 3.336, 12.327], [1.404, 1.303, 12.469], [-4.371, 4.648, 13.253], [-1.507, 2.731, 13.444], [0.705, 5.182, 13.442], [-6.759, 2.899, 14.248], [-2.319, 7.309, 15.483], [-5.536, 4.508, 15.484], [1.626, 5.664, 15.557], [-1.576, 3.236, 15.661], [3.154, 4.027, 15.838], [-3.301, 2.021, 16.455], [-1.741, 5.301, 16.531], [0.269, 2.445, 16.704], [-0.357, 0.612, 17.364], [0.143, 5.638, 17.259], [-4.528, 3.468, 17.253], [3.124, 4.085, 17.908], [-3.083, 5.004, 18.549], [0.751, 3.697, 18.629], [-6.158, 2.352, 18.563], [-2.348, 0.974, 18.589], [-1.586, 3.232, 19.266], [1.878, 6.767, 19.884], [1.391, 1.748, 19.955], [-1.647, 6.532, 19.949], [1.223, 4.991, 20.571], [-4.422, 4.781, 20.592], [4.771, 5.263, 20.661], [-1.586, 3.219, 21.283], [0.031, 1.45, 21.951], [-3.794, 2.79, 21.967], [3.128, 4.12, 22.007], [-0.725, 5.481, 21.919], [-6.037, 2.391, 22.518], [-2.658, 5.928, 23.298], [2.91, 6.109, 23.395], [1.454, 2.969, 23.242], [-3.266, 4.12, 24.032], [-1.317, 1.193, 23.966], [0.18, 4.428, 23.895]]}}, {"contact_face": "(111)", "contact_strains_percent": [-0.5, -0.5], "area_angstrom2": 57.4, "formula": "C56Cu17S35Si61", "electron_barrier_eV": 2.09, "hole_barrier_eV": 1.05, "interface_energy_J_per_m2": 0.94, "rough_electron_barrier_at_the_opposite_face_eV": 0.55, "k_mesh": [4, 4, 1], "largest_force_eV_per_angstrom": 0.093, "relaxation_settled": true, "thickest_mixed_layer_angstrom": 0.0, "contact_atoms": 52, "contact_atoms_over_3.6_angstrom_from_the_semiconductors": 37, "structure_from_the_learned_potential": {"lattice_angstrom": [[-7.689, -2.664, 0.0], [-1.538, -7.991, 0.0], [-1.731, 2.92, 36.68]], "species": ["S", "Cu", "Cu", "Cu", "Cu", "S", "S", "S", "S", "S", "S", "S", "Si", "Si", "Si", "Si", "Si", "Si", "Si", "C", "C", "C", "C", "C", "C", "C", "Si", "Si", "Si", "Si", "Si", "Si", "Si", "C", "C", "C", "C", "C", "C", "C", "Si", "Si", "Si", "Si", "Si", "Si", "Si", "C", "C", "C", "C", "C", "C", "C", "Si", "Si", "Si", "Si", "Si", "Si", "Si", "C", "C", "C", "C", "C", "C", "C", "Si", "Si", "Si", "Si", "Si", "Si", "Si", "C", "C", "C", "C", "C", "C", "C", "Si", "Si", "Si", "Si", "Si", "Si", "Si", "C", "C", "C", "C", "C", "C", "C", "Si", "Si", "Si", "Si", "Si", "Si", "Si", "C", "C", "C", "C", "C", "C", "C", "Si", "Si", "Si", "Si", "Si", "Si", "Si", "C", "C", "C", "C", "C", "C", "C", "Si", "Si", "Si", "Si", "Si", "Cu", "Cu", "S", "S", "S", "S", "Cu", "Cu", "Cu", "S", "S", "S", "S", "S", "S", "S", "S", "Cu", "Cu", "Cu", "Cu", "S", "S", "S", "S", "S", "S", "S", "S", "Cu", "Cu", "Cu", "Cu", "S", "S", "S", "S", "S", "S", "S"], "cartesian_positions_angstrom": [[-2.37, -4.093, -14.979], [-7.962, -7.39, -14.544], [-6.993, -3.246, -14.57], [-4.218, -6.215, -14.197], [-3.072, -1.902, -14.246], [-4.666, -7.979, -12.662], [-4.424, -3.091, -12.512], [-1.474, -7.428, -12.524], [-7.677, -8.543, -12.506], [-6.735, -5.582, -12.436], [-3.341, -4.916, -12.456], [-1.063, -2.32, -12.433], [-4.618, -7.984, -10.513], [-9.214, -10.62, -10.365], [-7.684, -8.021, -10.371], [-4.593, -2.695, -10.359], [-6.201, -5.341, -10.334], [-1.497, -2.631, -10.349], [-3.112, -5.299, -10.336], [-3.064, -1.764, -9.819], [-3.092, -7.094, -9.816], [-6.148, -7.128, -9.788], [-1.528, -4.434, -9.807], [-7.666, -9.783, -9.758], [-4.65, -4.451, -9.737], [-7.68, -4.397, -9.721], [-3.071, -1.765, -7.886], [-3.086, -7.1, -7.884], [-6.147, -7.115, -7.875], [-1.531, -4.436, -7.876], [-7.681, -9.773, -7.85], [-4.627, -4.441, -7.84], [-7.685, -4.421, -7.834], [-3.073, -3.547, -7.277], [-1.54, -6.215, -7.276], [-7.684, -6.214, -7.266], [-1.544, -0.878, -7.259], [-6.146, -8.883, -7.258], [-4.618, -6.22, -7.259], [-6.15, -3.546, -7.226], [-3.074, -3.548, -5.356], [-1.542, -0.883, -5.348], [-1.54, -6.213, -5.356], [-7.688, -6.216, -5.352], [-6.151, -3.548, -5.333], [-6.149, -8.878, -5.348], [-4.613, -6.217, -5.35], [-1.538, -4.438, -4.733], [-7.692, -4.439, -4.727], [-7.691, -9.761, -4.727], [-6.151, -7.102, -4.728], [-4.61, -4.439, -4.728], [-3.076, -1.775, -4.728], [-3.075, -7.101, -4.728], [-1.538, -4.44, -2.832], [-7.69, -4.44, -2.832], [-7.69, -9.767, -2.832], [-6.152, -7.103, -2.832], [-4.614, -4.44, -2.832], [-3.076, -1.776, -2.832], [-3.076, -7.103, -2.832], [-7.69, -7.991, -2.209], [-6.152, -5.327, -2.209], [-4.614, -2.664, -2.209], [-4.614, -7.991, -2.209], [-3.076, -5.327, -2.209], [-1.538, -2.664, -2.209], [0.0, 0.0, -2.209], [-7.69, -7.991, -0.315], [-6.152, -5.327, -0.315], [-4.614, -2.664, -0.315], [-4.614, -7.991, -0.315], [-3.076, -5.327, -0.315], [-1.538, -2.664, -0.315], [0.0, 0.0, -0.315], [-1.538, -4.44, 0.315], [-7.69, -4.44, 0.315], [-7.69, -9.767, 0.315], [-6.152, -7.103, 0.315], [-4.614, -4.44, 0.315], [-3.076, -1.776, 0.315], [-3.076, -7.103, 0.315], [-1.538, -4.44, 2.203], [-7.69, -4.44, 2.203], [-7.69, -9.767, 2.203], [-6.152, -7.103, 2.203], [-4.614, -4.44, 2.203], [-3.076, -1.776, 2.203], [-3.076, -7.103, 2.203], [-3.076, -3.552, 2.826], [-1.538, -0.888, 2.826], [-1.538, -6.215, 2.826], [-7.69, -6.215, 2.826], [-6.152, -3.552, 2.826], [-6.152, -8.879, 2.826], [-4.614, -6.215, 2.826], [-3.074, -3.55, 4.721], [-1.538, -0.881, 4.719], [-1.541, -6.224, 4.726], [-7.69, -6.221, 4.717], [-6.152, -3.549, 4.713], [-6.152, -8.878, 4.742], [-4.612, -6.218, 4.728], [-1.536, -4.443, 5.336], [-7.691, -4.447, 5.314], [-7.686, -9.772, 5.372], [-6.157, -7.098, 5.392], [-4.62, -4.434, 5.331], [-3.067, -1.772, 5.38], [-3.081, -7.109, 5.355], [-7.692, -4.406, 7.181], [-4.58, -4.462, 7.21], [-1.581, -4.464, 7.22], [-3.047, -1.768, 7.278], [-7.72, -9.804, 7.28], [-3.048, -7.085, 7.272], [-6.17, -7.088, 7.301], [-3.09, -5.322, 7.825], [-0.009, -0.034, 7.842], [-4.577, -2.67, 7.859], [-1.494, -2.69, 7.858], [-6.162, -5.279, 7.865], [-7.725, -8.018, 7.88], [-4.63, -7.968, 7.907], [-6.277, -4.724, 9.675], [-4.644, -2.934, 9.694], [-1.041, -2.813, 9.692], [-7.971, -7.852, 9.725], [-4.372, -7.994, 9.774], [-3.212, -5.269, 9.793], [-0.485, -0.488, 9.801], [-6.258, -8.918, 10.658], [-1.603, -6.477, 10.853], [-5.115, -6.149, 10.893], [-2.792, -3.217, 10.943], [-1.723, -1.798, 12.728], [-6.398, -6.72, 12.827], [-2.427, -5.728, 12.874], [-7.197, -4.641, 13.008], [-3.207, -7.701, 13.678], [-3.939, -4.302, 13.805], [-8.155, -7.803, 13.84], [-7.583, -9.647, 14.463], [-2.757, -2.796, 14.488], [-5.033, -7.321, 14.491], [-7.178, -4.699, 15.083], [-0.978, -3.838, 15.786], [-5.651, -9.252, 15.78], [-4.855, -5.252, 15.77], [-1.731, -7.864, 15.758], [-2.517, -5.695, 16.436], [-2.071, -0.763, 17.089], [-7.017, -7.692, 17.112], [-4.68, -3.209, 17.148], [-1.438, -2.562, 17.771], [-5.758, -6.252, 17.775], [-6.551, -2.838, 17.835], [-2.519, -5.7, 18.469], [-4.059, -7.442, 19.115], [-7.152, -4.768, 19.18], [-7.909, -8.786, 19.147], [-3.308, -3.445, 19.079], [-5.621, -9.178, 19.683], [-5.204, -4.317, 20.561], [-0.868, -0.655, 20.523], [-7.722, -6.73, 20.481], [-4.552, -6.161, 21.129], [-8.823, -9.859, 21.233], [-1.972, -3.766, 21.016]]}, "structure_relaxed_in_r2scan": {"lattice_angstrom": [[-7.689, -2.664, 0.0], [-1.538, -7.991, 0.0], [-1.703, 2.973, 36.726]], "species": ["S", "Cu", "Cu", "Cu", "Cu", "S", "S", "S", "S", "S", "S", "S", "Si", "Si", "Si", "Si", "Si", "Si", "Si", "C", "C", "C", "C", "C", "C", "C", "Si", "Si", "Si", "Si", "Si", "Si", "Si", "C", "C", "C", "C", "C", "C", "C", "Si", "Si", "Si", "Si", "Si", "Si", "Si", "C", "C", "C", "C", "C", "C", "C", "Si", "Si", "Si", "Si", "Si", "Si", "Si", "C", "C", "C", "C", "C", "C", "C", "Si", "Si", "Si", "Si", "Si", "Si", "Si", "C", "C", "C", "C", "C", "C", "C", "Si", "Si", "Si", "Si", "Si", "Si", "Si", "C", "C", "C", "C", "C", "C", "C", "Si", "Si", "Si", "Si", "Si", "Si", "Si", "C", "C", "C", "C", "C", "C", "C", "Si", "Si", "Si", "Si", "Si", "Si", "Si", "C", "C", "C", "C", "C", "C", "C", "Si", "Si", "Si", "Si", "Si", "Cu", "Cu", "S", "S", "S", "S", "Cu", "Cu", "Cu", "S", "S", "S", "S", "S", "S", "S", "S", "Cu", "Cu", "Cu", "Cu", "S", "S", "S", "S", "S", "S", "S", "S", "Cu", "Cu", "Cu", "Cu", "S", "S", "S", "S", "S", "S", "S"], "cartesian_positions_angstrom": [[-2.369, -4.125, -15.019], [-7.972, -7.454, -14.567], [-7.0, -3.268, -14.566], [-4.226, -6.238, -14.249], [-3.107, -1.954, -14.351], [-4.655, -7.989, -12.652], [-4.37, -3.058, -12.517], [-1.499, -7.411, -12.54], [-7.63, -8.567, -12.527], [-6.728, -5.537, -12.447], [-3.405, -4.951, -12.473], [-1.08, -2.354, -12.449], [-4.617, -7.977, -10.521], [-9.216, -10.615, -10.386], [-7.682, -8.018, -10.393], [-4.589, -2.686, -10.366], [-6.205, -5.333, -10.35], [-1.5, -2.631, -10.364], [-3.117, -5.294, -10.353], [-3.064, -1.758, -9.806], [-3.09, -7.088, -9.806], [-6.149, -7.12, -9.785], [-1.531, -4.434, -9.804], [-7.669, -9.78, -9.752], [-4.65, -4.441, -9.726], [-7.684, -4.395, -9.716], [-3.07, -1.762, -7.892], [-3.086, -7.098, -7.891], [-6.146, -7.112, -7.884], [-1.53, -4.436, -7.884], [-7.68, -9.773, -7.859], [-4.628, -4.437, -7.845], [-7.684, -4.418, -7.842], [-3.072, -3.546, -7.268], [-1.538, -6.214, -7.267], [-7.684, -6.211, -7.261], [-1.542, -0.876, -7.25], [-6.146, -8.88, -7.251], [-4.617, -6.216, -7.251], [-6.15, -3.544, -7.219], [-3.072, -3.548, -5.358], [-1.54, -0.882, -5.352], [-1.539, -6.213, -5.358], [-7.688, -6.215, -5.356], [-6.15, -3.547, -5.337], [-6.149, -8.878, -5.352], [-4.614, -6.217, -5.352], [-1.537, -4.438, -4.732], [-7.692, -4.439, -4.726], [-7.69, -9.761, -4.725], [-6.152, -7.102, -4.727], [-4.61, -4.439, -4.727], [-3.075, -1.775, -4.728], [-3.075, -7.1, -4.727], [-1.538, -4.44, -2.832], [-7.69, -4.44, -2.832], [-7.69, -9.767, -2.832], [-6.152, -7.103, -2.832], [-4.614, -4.44, -2.832], [-3.076, -1.776, -2.832], [-3.076, -7.103, -2.832], [-7.69, -7.991, -2.209], [-6.152, -5.327, -2.209], [-4.614, -2.664, -2.209], [-4.614, -7.991, -2.209], [-3.076, -5.327, -2.209], [-1.538, -2.664, -2.209], [0.0, 0.0, -2.209], [-7.69, -7.991, -0.315], [-6.152, -5.327, -0.315], [-4.614, -2.664, -0.315], [-4.614, -7.991, -0.315], [-3.076, -5.327, -0.315], [-1.538, -2.664, -0.315], [0.0, 0.0, -0.315], [-1.538, -4.44, 0.315], [-7.69, -4.44, 0.315], [-7.69, -9.767, 0.315], [-6.152, -7.103, 0.315], [-4.614, -4.44, 0.315], [-3.076, -1.776, 0.315], [-3.076, -7.103, 0.315], [-1.538, -4.44, 2.203], [-7.69, -4.44, 2.203], [-7.69, -9.767, 2.203], [-6.152, -7.103, 2.203], [-4.614, -4.44, 2.203], [-3.076, -1.776, 2.203], [-3.076, -7.103, 2.203], [-3.076, -3.552, 2.826], [-1.538, -0.888, 2.826], [-1.538, -6.215, 2.826], [-7.69, -6.215, 2.826], [-6.152, -3.552, 2.826], [-6.152, -8.879, 2.826], [-4.614, -6.215, 2.826], [-3.075, -3.552, 4.726], [-1.539, -0.884, 4.722], [-1.542, -6.225, 4.731], [-7.69, -6.223, 4.721], [-6.155, -3.547, 4.719], [-6.154, -8.878, 4.748], [-4.616, -6.217, 4.733], [-1.536, -4.445, 5.331], [-7.693, -4.45, 5.311], [-7.687, -9.77, 5.369], [-6.158, -7.098, 5.389], [-4.624, -4.432, 5.326], [-3.068, -1.774, 5.372], [-3.085, -7.109, 5.347], [-7.695, -4.408, 7.185], [-4.586, -4.456, 7.212], [-1.578, -4.468, 7.219], [-3.05, -1.769, 7.275], [-7.726, -9.802, 7.289], [-3.056, -7.094, 7.269], [-6.17, -7.088, 7.307], [-3.094, -5.325, 7.799], [-0.021, -0.037, 7.832], [-4.58, -2.671, 7.857], [-1.503, -2.696, 7.848], [-6.164, -5.276, 7.864], [-7.727, -8.014, 7.885], [-4.63, -7.972, 7.901], [-6.258, -4.714, 9.672], [-4.628, -2.948, 9.689], [-1.058, -2.793, 9.68], [-7.948, -7.831, 9.732], [-4.343, -8.008, 9.758], [-3.199, -5.254, 9.789], [-0.484, -0.526, 9.858], [-6.239, -8.926, 10.664], [-1.573, -6.473, 10.852], [-5.104, -6.172, 10.874], [-2.783, -3.228, 10.964], [-1.757, -1.796, 12.701], [-6.418, -6.75, 12.818], [-2.429, -5.746, 12.842], [-7.221, -4.664, 13.009], [-3.236, -7.705, 13.643], [-3.916, -4.322, 13.84], [-8.177, -7.811, 13.863], [-7.595, -9.655, 14.469], [-2.748, -2.813, 14.497], [-5.039, -7.308, 14.509], [-7.195, -4.67, 15.07], [-0.97, -3.855, 15.808], [-5.647, -9.249, 15.778], [-4.85, -5.236, 15.781], [-1.731, -7.875, 15.764], [-2.495, -5.716, 16.458], [-2.056, -0.768, 17.081], [-7.014, -7.67, 17.112], [-4.676, -3.189, 17.152], [-1.442, -2.56, 17.766], [-5.755, -6.224, 17.758], [-6.535, -2.841, 17.866], [-2.507, -5.727, 18.475], [-4.052, -7.412, 19.104], [-7.141, -4.756, 19.209], [-7.878, -8.8, 19.178], [-3.313, -3.437, 19.071], [-5.583, -9.143, 19.688], [-5.183, -4.297, 20.572], [-0.862, -0.633, 20.566], [-7.714, -6.708, 20.47], [-4.532, -6.14, 21.156], [-8.808, -9.832, 21.243], [-1.978, -3.753, 21.005]]}}], "notes_on_the_results": {"notes": ["the search could add or remove atoms at the chemical potentials given, as if from a reservoir, and the interface energy includes what that gained; had the two crystals been their only source, with pure elements left over, the same cells would give 1.16 J/m², or less if those elements reacted in turn"]}, "run_times": ["structure search with the learned potential PET-MAD, 2 runs (169 to 183 atoms): 575 to 745 s each on 16 vCPUs (AMD EPYC, Intel Xeon).", "r²SCAN relaxation in our DFT code, 2 runs (169 to 183 atoms): 154 to 221 s each on 16 vCPUs (AMD EPYC, Intel Xeon).", "r²SCAN single point in our DFT code (183 atoms): 610 s on 16 vCPUs (AMD EPYC).", "r²SCAN single point in our DFT code (169 atoms): 319 s on 16 vCPUs (Intel Xeon)."]}